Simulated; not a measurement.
{"formula": "ScSe2", "space_group": "P-1", "property": "band gap under pressure", "method": {"name": "r²SCAN+rVV10, from cells of slightly less and more volume with the shape and atoms relaxed, at 0 K", "program": "dft", "known_error": "In our tests of r²SCAN on nine mostly stiff crystals without moments, the gap's dE/d ln V was on average 1.0 eV from the measured one and its dE/dP 7 meV per GPa, though a soft crystal's error per GPa can be many times that."}, "notes": ["Its molecules, chains or layers are only weakly bound to one another, so the modulus, and any slope per GPa, is rough.", "The remaining notes are on the crystal's structure and ground state.", "The gap in r²SCAN+rVV10 is typically 20 to 30% too narrow, by our tests."], "structure": {"cell": {"a": 3.852, "b": 5.966, "c": 7.122, "alpha": 69.81, "beta": 82.59, "gamma": 81.03}, "sites": [["Sc", "2i", 0.1973, 0.4657, 0.2272], ["Se", "2i", 0.2119, 0.7845, 0.8686], ["Se", "2i", 0.4061, 0.3044, 0.614]], "relaxed_in": "r²SCAN+rVV10", "starting_structure": "a calculated one from the Alexandria database"}, "values": {"gap_slope_with_pressure_meV_per_GPa": -119, "gap_slope_with_log_volume_eV": 3.58, "least_direct_gap_slope_with_log_volume_eV": 2.56, "hydrostatic_bulk_modulus_GPa": 30.1}, "ground_state": {"method": "r²SCAN+rVV10", "program": "dft", "energy_above_hull_meV_per_atom": 107, "band_gap_eV": 1.15, "magnetic_order": "none"}, "notes_on_the_results": {"notes": ["With 2% less and more volume (steps of 0.02 in ln V), and the shape and atoms relaxed, the pressure changes by +0.65 and −0.55 GPa, which is a bulk modulus of 30.1 GPa. Each 1% of volume changes a by 0.20%, b by 0.61% and c by 0.16%, and the angles too.", "The r²SCAN+rVV10 gap changes by −75 meV when squeezed and by +68 meV when stretched, so dE/d ln V is 3.58 eV and dE/dP is −119.0 meV per GPa.", "The least direct gap changes by −52 meV when squeezed and by +50 meV when stretched, so its dE/d ln V is 2.56 eV and its dE/dP is −85.1 meV per GPa.", "The remaining notes are on the crystal's structure and ground state.", "Another structure of this formula, one from Alexandria in space group C2/m, lies 53 meV per atom below the crystal."]}, "run_times": {"this_property": ["r²SCAN+rVV10 relaxation in a fixed cell, 11 runs (6 atoms, 300 k-points): from 11 s (1 step) to 25 s (5 steps) on 16 vCPUs (AMD EPYC), summing to 3.4 min.", "r²SCAN+rVV10 single point with band energies, 3 runs (6 atoms, 72 k-points, bands at 116 k-points): 10 to 11 s each on 4 vCPUs (AMD EPYC), summing to 32 s.", "Together these used 56 vCPU-minutes."]}}